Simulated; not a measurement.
{"formula": "Tb4FeGa12", "space_group": "Im-3m", "property": "electric field gradients and quadrupole couplings", "method": {"name": "r²SCAN", "program": "our DFT code", "known_error": "In our tests on 74 crystals, none a known magnet or with a U, 83 quadrupole couplings lay typically 10% from the measured ones, but small ones can be far off, and in four salts with nearly degenerate d orbitals Fe's Mössbauer splittings were mostly 1.6 to 3 times too large."}, "notes": ["The gradients are for atoms at rest. Vzz is the tensor's principal value of largest size. A coupling is the size of eQVzz/h, for the isotope's tabulated quadrupole moment Q (Stone, IAEA, INDC(NDS)-0833, 2021). A site's number counts its element's sites in the structure's order.", "The gradients are those of the magnetic state, whose order, uneven filling of the orbitals or slight distortion can give a site a gradient or an asymmetry that the structure's symmetry forbids. Where it makes a site's atoms differ, the largest is given. An NQR line leaves out the hyperfine field of that order, which would split it.", "In our tests on five metals of lanthanides with 4f in the core, each relaxed in both codes, our DFT code's and VASP's gradients at atoms other than the lanthanide and Pt differed by up to a quarter, and small ones and their asymmetries by more.", "Any hyperfine field from the 4f moments of Tb is left out.", "The remaining notes are on the crystal's structure and ground state.", "Tb is calculated as trivalent, with its 4f electrons held in the core, so their moment and levels are left out. Its PAW file is pslibrary's, regenerated with an added f projector that was set by agreement with VASP.", "r²SCAN puts the magnetic metals Cr, Fe and Co too low in energy beside many of their compounds, so one that has been made can seem unstable, most of all where that element is among its competing phases.", "r²SCAN can give a metal moments that are too large, or that the real one lacks, and can choose the wrong order."], "caution": "Some of these results are doubtful; see the notes after them.", "structure": {"cell": {"a": 8.552}, "sites": [["Tb", "8c", 0.25, 0.25, 0.25], ["Fe", "2a", 0, 0, 0], ["Ga", "12d", 0.25, 0, 0.5], ["Ga", "12e", 0.2897, 0, 0]], "relaxed_in": "r²SCAN", "starting_structure": "a measured one from the Crystallography Open Database"}, "values": {"sites": {"Tb": {"Vzz_1e21_V_per_m2": null}, "Fe": {"Vzz_1e21_V_per_m2": 0.0}, "Ga1": {"Vzz_1e21_V_per_m2": 6.53, "asymmetry": 0.0, "Vzz_axis": "along ⟨100⟩", "isotope": "69Ga", "quadrupole_coupling_size_MHz": 27.0, "highest_NQR_line_MHz": 13.5}, "Ga2": {"Vzz_1e21_V_per_m2": -0.45, "asymmetry": 0.0, "Vzz_axis": "along ⟨100⟩ (towards a neighbouring Fe)", "isotope": "69Ga", "quadrupole_coupling_size_MHz": 1.85, "highest_NQR_line_MHz": 0.927}}}, "ground_state": {"method": "r²SCAN", "program": "our DFT code", "energy_above_hull_meV_per_atom": 9, "magnetic_order_without_4f_moments": "ferromagnetic"}, "notes_on_the_results": {"notes": ["In 10²¹ V/m², Vzz comes out as +5.13 (asymmetry 0.00) at Tb. That isn't given as a value, since the 4f electrons are frozen as a round shell, which leaves out their own gradient.", "At Ga2, a coarser mesh of k-points changes the gradient by 24%.", "By Löwdin's projections, Ga1's p orbital along the axis of Vzz holds 0.58 electrons, and the two across it 0.73 each on average; Ga2's p orbital along the axis of Vzz holds 0.72 electrons, and the two across it 0.72 each on average. These counts move charge from anions to cations, so they compare only between sites with like neighbours, and to about 0.03 electron. In our tests an imbalance of under 0.2 electron followed the gradient poorly."]}, "run_times": {"this_property": ["Our DFT code, r²SCAN single point with electric field gradients, 2 runs (17 atoms, spin-polarised): 23 s (7×7×7 k-mesh) and 42 s (9×9×9 k-mesh) on 16 vCPUs (AMD EPYC).", "Our DFT code, r²SCAN single point (17 atoms, 256 k-points, spin-polarised): 34 s on 16 vCPUs (AMD EPYC).", "Together these used 26 vCPU-minutes."]}}